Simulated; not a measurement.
{"formula": "Ba3Rh2Bi4", "space_group": "C2/m", "property": "optical response and colour of a metal", "method": {"name": "r²SCAN+rVV10", "program": "dft", "known_error": "In our tests on 21 metals, its reflectance near 633 nm missed the measured one by 4 percentage points in the median, but by 19 to 28 in copper, TiN and AuAl₂, and in an earlier test by 38 in VN."}, "notes": ["The spectrum is that of independent particles, without local fields or spin–orbit coupling. The free electrons' damping isn't calculated, but taken as 0.1 eV. The transitions between bands are smeared by 0.1 eV, and their lifetimes, which would smooth peaks and dips, are left out.", "A reflectance is a flat surface's at normal incidence, and the colour is that of its mirror reflection in daylight. They and ε are means over polarisations. The film is free-standing and has that mean ε, and the sunlight is AM1.5G. The sphere is far smaller than the wavelength, and a value for a range is a mean over photon energy.", "The lowest plasmon is taken as the first energy at which ε₁ rises through zero with an ε₂ under 2, or under 5 if that zero is sharp. The strongest peak of energy loss can lie far higher. Over 8 eV ε₁ often grazes zero, so the plasmon can be many eV wide, and another zero could have counted. Its energy hasn't been tested against measurement."], "values": {"unscreened_plasma_energy_of_free_electrons_eV": 2.23, "least_unscreened_plasma_energy_over_polarisations_eV": 1.06, "polarisation_of_plasmon_and_onset": "in the direction in which the crystal conducts best", "lowest_plasmon_eV": 10.58, "interband_onset_eV": null, "reflectance_percent": {"450 nm": 43, "550 nm": 46, "633 nm": 48, "650 nm": 48}, "permittivity_at_633_nm": {"ε1": 1.4, "ε2": 14}, "interband_ε2": {"0.5 eV": 35, "0.75 eV": 24, "1 eV": 24, "1.25 eV": 22, "1.5 eV": 19, "2 eV": 13, "3 eV": 10, "5 eV": 7.0}, "colour_CIELAB": {"L*": 73, "a*": 2, "b*": 3, "C*": 3}, "sunlight_absorbed_by_an_opaque_piece_percent": 52, "daylight_through_a_10_nm_film_percent": 35, "width_of_hyperbolic_range_eV": 0.0, "absorption_of_a_small_sphere_in_water_um2_per_um3": {"400 to 700 nm": 18, "700 to 1350 nm": 5.6}, "mean_interband_ε2_from_800_to_2500_nm": 24}, "structure": {"cell": {"a": 12.662, "b": 4.85, "c": 9.516, "beta": 105.25}, "sites": [["Ba", "2a", 0, 0, 0], ["Ba", "4i", 0.3865, 0, 0.312], ["Rh", "4i", 0.2937, 0, 0.6062], ["Bi", "4i", 0.1105, 0, 0.3874], ["Bi", "4i", 0.2875, 0, 0.9017]], "relaxed_in": "r²SCAN+rVV10", "starting_structure": "a calculated one from the Alexandria database"}, "ground_state": {"method": "r²SCAN+rVV10", "program": "dft", "energy_above_hull_meV_per_atom": 54, "magnetic_order": "none"}, "notes_on_the_results": {"notes": ["The free electrons' plasma energy is 2.23 eV (2.9 along b, 2.3 at 26° from c and 1.1 at 41° from a). The plasmon is given for light polarised in the direction in which the crystal conducts best. That polarisation's ε₁ first rises through zero at 0.48 eV, but with an ε₂ of 35 that is too damped to count as a plasmon. The lowest zero that is sharp, or has little loss, is the plasmon at 10.58 eV.", "Up to 8 eV, the mean ε₂ of the transitions between bands has a local peak of 35 at 0.5 eV. For light polarised in the direction in which the crystal conducts best, the ε₂ of the transitions between bands is already over 1 at 0.3 eV, the lowest energy that is looked at, so no onset is given. A clear window, in which it stays under 1 just above the plasmon, is looked for only where the plasmon lies under 5 eV.", "At 633 nm, by axis, ε is −5.4 + 15i at 17° from c, 1.9 + 16i along b and 7.7 + 11i at 32° from a. Depending on the polarisation, the reflectance runs from 38 to 57%, a contrast of 20 points by the unrounded values.", "The absorption of a small sphere of it in water has no strong, clear peak between 0.5 and 5 eV, but rises to 66 μm² per μm³ by 5 eV. The sphere's plasmon needs ε₁ near −3.5 and a small ε₂.", "From 1.22 eV to 3.29 eV, ε₁ is negative for one polarisation and positive for another, and that is the widest of several such stretches. But to count as hyperbolic it has to be larger in size than ε₂ in both, and no such range is 0.05 eV wide. Within that stretch it comes nearest at 2.24 eV, where ε is −4.4 + 11i at 17° from c and 7.4 + 11i at 32° from a."]}, "run_times": {"this_property": ["r²SCAN+rVV10 single point with independent-particle optics (9 atoms, 240 k-points, 165 bands, k·p interpolation between the k-points): 55 s on 16 vCPUs (AMD EPYC)."]}}